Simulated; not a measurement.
{"formula": "MgFeGe4", "space_group": "I4/mcm", "property": "electric field gradients and quadrupole couplings", "method": {"name": "r²SCAN", "program": "dft", "known_error": "In our tests on 74 crystals, none a known magnet or with a U, 83 quadrupole couplings lay typically 10% from the measured ones, but small ones can be far off, and in four salts with nearly degenerate d orbitals Fe's Mössbauer splittings were mostly 1.6 to 3 times too large."}, "notes": ["The gradients are for atoms at rest. Vzz is the tensor's principal value of largest size. A coupling is the size of eQVzz/h, for the isotope's tabulated quadrupole moment Q (Stone, IAEA, INDC(NDS)-0833, 2021).", "The gradients are those of the magnetic state, whose order, uneven filling of the orbitals or slight distortion can give a site a gradient or an asymmetry that the structure's symmetry forbids. Where it makes a site's atoms differ, the largest is given. An NQR line leaves out the hyperfine field of that order, which would split it.", "The remaining notes are on the crystal's structure and ground state.", "r²SCAN puts the magnetic metals Cr, Fe and Co too low in energy beside many of their compounds, so one that has been made can seem unstable, most of all where that element is among its competing phases.", "r²SCAN can give a metal moments that are too large, or that the real one lacks, and can choose the wrong order."], "caution": "Some of these results are doubtful; see the notes after them.", "structure": {"cell": {"a": 6.053, "c": 10.766}, "sites": [["Mg", "4c", 0, 0, 0], ["Fe", "4a", 0, 0, 0.25], ["Ge", "16l", 0.1511, 0.6511, 0.1496]], "relaxed_in": "r²SCAN", "starting_structure": "a guess, made by putting other elements into a structure that a learned potential had relaxed, and scaling its cell"}, "values": {"sites": {"Mg": {"Vzz_1e21_V_per_m2": -2.01, "asymmetry": 0.0, "Vzz_axis": "along c (towards a neighbouring Fe)", "isotope": "25Mg", "quadrupole_coupling_size_MHz": 9.67, "highest_NQR_line_MHz": 2.9}, "Fe": {"Vzz_1e21_V_per_m2": -0.88, "asymmetry": 0.0}, "Ge": {"Vzz_1e21_V_per_m2": -6.53, "asymmetry": 0.7, "isotope": "73Ge", "quadrupole_coupling_size_MHz": 31.0, "highest_NQR_line_MHz": 4.95}}}, "ground_state": {"method": "r²SCAN", "program": "dft", "energy_above_hull_meV_per_atom": 192, "magnetic_order": "antiferromagnetic"}, "notes_on_the_results": {"notes": ["At Fe and Ge, a coarser mesh of k-points may change the gradient by up to a quarter, or by 0.04 × 10²¹ V/m² where it is small."]}, "run_times": {"this_property": ["r²SCAN single point with electric field gradients, 2 runs (24 atoms, spin-polarised): 1.9 min (216 k-points) and 4.7 min (486 k-points) on 16 vCPUs (Intel Xeon)."]}}